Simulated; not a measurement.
{"formula": "VNi12Al3", "space_group": "P4/mmm", "property": "electric field gradients and quadrupole couplings", "method": {"name": "r²SCAN", "program": "our DFT code", "known_error": "In our tests on 74 crystals, none a known magnet or with a U, 83 quadrupole couplings lay typically 10% from the measured ones, but small ones can be far off, and in four salts with nearly degenerate d orbitals Fe's Mössbauer splittings were mostly 1.6 to 3 times too large."}, "notes": ["The gradients are for atoms at rest. Vzz is the tensor's principal value of largest size. A coupling is the size of eQVzz/h, for the isotope's tabulated quadrupole moment Q (Stone, IAEA, INDC(NDS)-0833, 2021). A site's number counts its element's sites in the structure's order.", "The gradients are those of the magnetic state, whose order, uneven filling of the orbitals or slight distortion can give a site a gradient or an asymmetry that the structure's symmetry forbids. Where it makes a site's atoms differ, the largest is given. An NQR line leaves out the hyperfine field of that order, which would split it."], "caution": "Some of these results are doubtful; see the notes after them.", "structure": {"cell": {"a": 3.524, "c": 14.059}, "sites": [["V", "1a", 0, 0, 0], ["Ni", "1c", 0.5, 0.5, 0], ["Ni", "1d", 0.5, 0.5, 0.5], ["Ni", "2h", 0.5, 0.5, 0.2487], ["Ni", "4i", 0, 0.5, 0.1221], ["Ni", "4i", 0, 0.5, 0.3749], ["Al", "1b", 0, 0, 0.5], ["Al", "2g", 0, 0, 0.251]], "relaxed_in": "r²SCAN", "starting_structure": "a calculated one from the Alexandria database"}, "values": {"sites": {"V": {"Vzz_1e21_V_per_m2": 0.72, "asymmetry": 0.0, "isotope": "51V", "quadrupole_coupling_size_MHz": 0.905, "highest_NQR_line_MHz": 0.194}, "Ni1": {"Vzz_1e21_V_per_m2": -4.15, "asymmetry": 0.0, "isotope": "61Ni", "quadrupole_coupling_size_MHz": 16.3, "highest_NQR_line_MHz": 8.13}, "Ni2": {"Vzz_1e21_V_per_m2": -0.75, "asymmetry": 0.0, "isotope": "61Ni", "quadrupole_coupling_size_MHz": 2.92, "highest_NQR_line_MHz": 1.46}, "Ni3": {"Vzz_1e21_V_per_m2": -2.57, "asymmetry": 0.0, "isotope": "61Ni", "quadrupole_coupling_size_MHz": 10.1, "highest_NQR_line_MHz": 5.04}, "Ni4": {"Vzz_1e21_V_per_m2": -3.1, "asymmetry": 0.09, "isotope": "61Ni", "quadrupole_coupling_size_MHz": 12.2, "highest_NQR_line_MHz": 6.09}, "Ni5": {"Vzz_1e21_V_per_m2": -1.84, "asymmetry": 0.25, "isotope": "61Ni", "quadrupole_coupling_size_MHz": 7.2, "highest_NQR_line_MHz": 3.64}, "Al1": {"Vzz_1e21_V_per_m2": -0.02}, "Al2": {"Vzz_1e21_V_per_m2": 0.02}}}, "ground_state": {"method": "r²SCAN", "program": "our DFT code", "energy_above_hull_meV_per_atom": 1, "magnetic_order": "ferromagnetic", "kind_of_order_is_decided_in_this_method": false}, "notes_on_the_results": {"notes": ["By Löwdin's projections, Al1's p orbital along the axis of Vzz holds 0.84 electrons, and the two across it 0.84 each on average; Al2's p orbital along the axis of Vzz holds 0.87 electrons, and the two across it 0.85 each on average. These counts move charge from anions to cations, so they compare only between sites with like neighbours, and to about 0.03 electron. In our tests an imbalance of under 0.2 electron followed the gradient poorly.", "The gradient at Ni1, Ni2, Ni3, Ni4 and Ni5 is less sure than the known error says. In our repeats of gradients over 0.3 × 10²¹ V/m² that passed our other checks, our DFT code's and VASP's sizes differed by over a quarter at 17 of 48 sites of Ni and 12 of 44 of Ir, against 4% of all others.", "At V, Ni1, Ni2, Ni3, Ni4 and Ni5, a coarser mesh of k-points may change the gradient by up to a quarter, or by 0.04 × 10²¹ V/m² where it is small.", "At Al1 the asymmetry comes out as 0.00, with Vzz along c, and 27Al's coupling and highest NQR line as 0.062 and 0.018 MHz. Only Vzz is given as a value, and it shows only that the gradient is near zero, since in a metal so small a one may be mostly the k-mesh's noise.", "At Al2 the asymmetry comes out as 0.00, with Vzz along c, and 27Al's coupling and highest NQR line as 0.059 and 0.018 MHz. Only Vzz is given as a value, and it shows only that the gradient is near zero, since in a metal so small a one may be mostly the k-mesh's noise.", "The remaining notes are on the crystal's structure and ground state.", "The magnetic order is undecided, since the lowest states are too close to rank with confidence. DFT often gives a metal weak moments that the real one lacks, so this one's may not be real."]}, "run_times": {"this_property": ["Our DFT code, r²SCAN single point with electric field gradients, 2 runs (16 atoms, spin-polarised): 54 s (512 k-points) and 67 s (1,014 k-points) on 16 vCPUs (AMD EPYC).", "Our DFT code, r²SCAN single point (16 atoms, 1,568 k-points, spin-polarised): 1.8 min on 16 vCPUs (AMD EPYC).", "Together these used 61 vCPU-minutes."]}}